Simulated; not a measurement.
{"formula": "CdCr2O4", "space_group": "Fd-3m", "property": "the electronic and static permittivities, Born charges and optical vibrations at Γ", "method": {"name": "the dielectric response, starting from the crystal as relaxed in r²SCAN+D4", "program": "our DFT code", "run_in": "r²SCAN+D4, with HSE06's ε∞", "as_run": ["Our DFT code calculated the vibrations at Γ and the Born charges in r²SCAN+D4, from the forces and the Berry phases with atoms moved, for the relaxed crystal, in its magnetic order and averaged over that order's domains. Perturbation theory here doesn't take that functional with spin, so the electronic permittivity is HSE06's, on the same structure. In our tests HSE06's electronic permittivity was 5% below the measured one in MnO, and 7 to 25% below PBEsol+U's in four oxides."], "by_quantity": ["birefringence: HSE06, on the structure from r²SCAN+D4, of the electrons alone, at long wavelengths; in size", "electronic permittivity: HSE06, on the structure from r²SCAN+D4", "refractive index: HSE06, on the structure from r²SCAN+D4, of the electrons alone, at long wavelengths"], "in_general": "Perturbation theory gives the electronic permittivity and, except in most magnets, the Born charges. Where it can't take the ground state's functional, another stands in. Harmonic vibrations give the ions' part. Against measurements, r²SCAN's electronic permittivity was typically 5% off (HSE06's 2%), at worst 31% high or 66% low, and the top frequency 3%. Across 120 crystals, r²SCAN's static permittivity was typically 4% off below 20, and 21% above. Our DFT code gives the electrons' response and force constants. A repeat uses VASP. Our own scripts take slopes where runs give only forces or Berry phases, impose symmetry and sum rules, find the modes, and apply Gonze and Lee's formulas."}, "notes": ["Our DFT code calculated the vibrations at Γ and the Born charges in r²SCAN+D4, from the forces and the Berry phases with atoms moved, for the relaxed crystal, in its magnetic order and averaged over that order's domains. Perturbation theory here doesn't take that functional with spin, so the electronic permittivity is HSE06's, on the same structure. In our tests HSE06's electronic permittivity was 5% below the measured one in MnO, and 7 to 25% below PBEsol+U's in four oxides."], "values": {"electronic_permittivity": "4.45 (in HSE06, on the structure from r²SCAN+D4)", "static_permittivity": 9.8, "refractive_index": "2.109 (in HSE06, on the structure from r²SCAN+D4)", "birefringence": "0 (in HSE06, on the structure from r²SCAN+D4)", "lowest_optical_vibration_at_Γ_in_cm⁻¹": "133 (in r²SCAN+D4)", "highest_vibration_at_Γ_without_the_longitudinal_shift_in_cm⁻¹": "697 (in r²SCAN+D4)", "highest_vibration_at_Γ_with_the_longitudinal_shift_in_cm⁻¹": 697}, "structure": {"origin_choice": 2, "cell": {"a": 8.582}, "sites": [["Cd", "8a", 0.125, 0.125, 0.125], ["Cr", "16d", 0.5, 0.5, 0.5], ["O", "32e", 0.2684, 0.2684, 0.2684]], "relaxed_in": "r²SCAN+D4", "starting_structure": "a measured one from the Crystallography Open Database"}, "notes_on_the_results": {"notes": ["Electronic permittivity ε∞, with the ions held: 4.45. Well below the gap and above the vibrations, the mean gives a refractive index of 2.109.", "Born charges in e, as means over directions: Cd +2.38, Cr +3.07 (principal values +2.31, +2.31 and +4.60), O −2.13.", "Static permittivity, with the ions free and the cell held: 9.81. Of the 5.36 that the ions add to the mean, 3.47 comes from the vibration at 458 cm⁻¹ (kinetic energy 66% O and 33% Cr), 0.86 from that at 147 cm⁻¹ (50% Cd, 32% Cr and 18% O) and 0.55 from that at 356 cm⁻¹ (83% Cr). The polar vibrations' mean frequency, weighted by what each adds and taken over inverse squares, is 294 cm⁻¹.", "Optical vibrations at Γ, without the longitudinal shift, in cm⁻¹: 133 (×3), 147* (×3), 198 (×3), 297 (×2), 356* (×3), 404 (×3), 423 (×3), 443 (×2), 448, 457 (×2), 458* (×3), 497 (×3), 600 (×3), 605* (×3), 667, 697. Those marked * are infrared-active. The lowest one's kinetic energy is 96% Cd, and the highest one's 100% O. With the field that a long polar wave brings, the polar vibrations reach 694 cm⁻¹ at most, so the highest frequency is still the 697 of one that isn't polar.", "For comparison, the crystal was relaxed again and calculated wholly in PBEsol, with a U of 2.8 eV on Cr, without dispersion forces. Its volume there is 0.5% larger. That gives a mean electronic permittivity of 5.40 and a static one of 10.4, with the lowest vibration at 128 cm⁻¹."]}, "run_times": {"this_calculation": ["Our DFT code, r²SCAN+D4 finite-difference Γ-point phonons with their ground state (28 atoms, 64 k-points, spin-polarised): 8.0 min on 16 vCPUs (AMD EPYC).", "Our DFT code, r²SCAN+D4 single point with Berry-phase polarisation, 12 runs (28 atoms, 100 k-points, spin-polarised): 2.4 to 8.3 min each on 16 vCPUs, summing to 57 min.", "Our DFT code, HSE06 single point (28 atoms, 18 k-points, spin-polarised): 3.5 min on 16 vCPUs (AMD EPYC).", "Our DFT code, HSE06 DFPT permittivity and Born charges with their ground state (28 atoms, 18 k-points, 144-point k-mesh for the field's response in a reduced basis, 2×2×2 k-mesh for the exact exchange in that response, spin-polarised): 65 min on 32 vCPUs (Intel Xeon).", "Our DFT code, PBEsol+U single point, 2 runs (28 atoms, spin-polarised): 44 s (36 k-points) and 2.2 min (108 k-points) on 4 vCPUs (Intel Xeon).", "Our DFT code, PBEsol+U relaxation (28 atoms, 36 k-points, spin-polarised, 4 steps): 38 s on 16 vCPUs (AMD EPYC).", "Our DFT code, PBEsol+U single point with band energies, 3 runs (28 atoms, 108 k-points, spin-polarised): from 41 s (bands at 60 k-points) to 1.9 min (bands at 65 k-points) on 16 vCPUs, summing to 3.4 min.", "Our DFT code, PBEsol+U DFPT Γ-point phonons, permittivity and Born charges with their ground state (28 atoms, 64 k-points, 64-point k-mesh for the field's response in a reduced basis, spin-polarised): 27 min on 16 vCPUs (AMD EPYC).", "Together these used 62 vCPU-hours."]}}